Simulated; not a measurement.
{"formula": "SrMoON2", "space_group": "P1", "property": "spin–orbit splittings at the band edges", "method": {"name": "r²SCAN with spin–orbit coupling", "program": "dft", "known_error": "In our tests on 11 semiconductors with no atom heavier than tellurium, r²SCAN's split-off energies were typically 5% under the measured ones (in Carrier and Wei, arXiv:cond-mat/0403409), while its gaps are usually too narrow, and its spin splittings have had only one test against measurement (Sakano et al., arXiv:1205.3005)."}, "notes": ["The bands, and so the gap, were made self-consistent with spin–orbit coupling, with no atom moved.", "Coordinates of k are in the reciprocal axes of the conventional cell.", "The remaining notes are on the crystal's structure and ground state.", "The gap in r²SCAN is typically 20 to 30% too narrow, by our tests."], "values": {"r²SCAN_gap_without_the_coupling_eV": 1.12, "r²SCAN_gap_with_the_coupling_eV": 1.11, "valence_top_at": "Γ", "conduction_bottom_at": "near k = (0.02, 0.13, −0.1)", "valence_spin_splitting_meV": 0, "valence_spin_splitting_coefficient_α_eV_Å": "under 0.05", "conduction_spin_splitting_meV": 5}, "structure": {"cell": {"a": 5.609, "b": 5.685, "c": 9.839, "alpha": 75.33, "beta": 74, "gamma": 61.17}, "sites": [["Sr", "1a", 0, 0, 0], ["Sr", "1a", 0.228, 0.2841, 0.2435], ["Sr", "1a", 0.4872, 0.5437, 0.4799], ["Sr", "1a", 0.7428, 0.7708, 0.7432], ["Mo", "1a", 0.1072, 0.1617, 0.6083], ["Mo", "1a", 0.3952, 0.3865, 0.8533], ["Mo", "1a", 0.6302, 0.6259, 0.103], ["Mo", "1a", 0.8351, 0.9329, 0.367], ["O", "1a", 0.2409, 0.7508, 0.2723], ["O", "1a", 0.2714, 0.1744, 0.7846], ["O", "1a", 0.4901, 0.0067, 0.0406], ["O", "1a", 0.775, 0.7118, 0.2703], ["N", "1a", 0.0112, 0.4991, 0.5287], ["N", "1a", 0.2674, 0.6978, 0.7444], ["N", "1a", 0.468, 0.5324, 0.0038], ["N", "1a", 0.5165, 1.0069, 0.5044], ["N", "1a", 0.7382, 0.2445, 0.2459], ["N", "1a", 0.7605, 0.2203, 0.7693], ["N", "1a", 0.9718, 0.5125, 0.0023], ["N", "1a", 0.9976, 0.0334, 0.498]], "relaxed_in": "r²SCAN", "starting_structure": "a calculated one from the Open Quantum Materials Database"}, "ground_state": {"method": "r²SCAN", "program": "dft", "energy_above_hull_meV_per_atom": 0, "magnetic_order": "none"}, "notes_on_the_results": {"notes": ["Without the coupling, neither edge is a threefold level that lies clear of the other bands, so no split-off energy is given.", "Spins at the valence edge: the band's two branches lie within 1 meV of each other. Near Γ they have no splitting that is linear in k, or one with a coefficient under 0.05 eV Å. The fit gives about 0.011, which is too small to be resolved here.", "Spins at the conduction edge: the band's two branches lie 4.7 meV apart. The edge lies 0.176 Å⁻¹ from Γ, where time reversal makes them meet, and 3.6 meV lower than the band there. Near Γ they part by 2αk, with α of 0.10 eV Å along [1 0 0] and next to nothing across it. But the edge lies in a direction in which they part far less, so it has been moved by something else, and no linear coefficient describes it."]}, "run_times": {"this_property": ["r²SCAN+SOC single point with band energies (20 atoms, 32 k-points, with a search for the band edges over many further k-points): 91 s on 16 vCPUs (AMD EPYC)."]}}